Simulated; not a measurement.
{"formula": "La4NiZn", "space_group": "P2_1/m", "property": "orbital make-up of the electronic states", "method": {"name": "r²SCAN, with Löwdin's projections of the states", "program": "our DFT code", "known_error": "In our tests on 61 crystals, our DFT code and VASP agreed within 0.05 eV on a centre and 1 point on a share nine times in ten, but another choice of orbitals often changes a share by 10 to 60% of itself, and typically moves a centre by 0.1 eV, or by 0.3 for an early metal's d and 0.7 for a metal's p."}, "notes": ["Our DFT code projects the states on free atoms' orbitals, made orthogonal by Löwdin's method, and our own script averages over energy, so counts and shares are approximate."], "caution": "The crystal's structure or ground state is in some doubt; see the notes after the results.", "structure": {"cell": {"a": 6.479, "b": 7.191, "c": 8.157, "beta": 108.78}, "sites": [["La", "2e", 0.0612, 0.25, 0.4165], ["La", "2e", 0.0765, 0.25, 0.8742], ["La", "4f", 0.4826, 0.0023, 0.27], ["Ni", "2e", 0.7124, 0.25, 0.5519], ["Zn", "2e", 0.7126, 0.25, 0.0565]], "relaxed_in": "r²SCAN", "starting_structure": "a calculated one from the Alexandria database"}, "values": {"filled_shells": null, "shares_at_the_fermi_level_percent": null}, "ground_state": {"method": "r²SCAN", "program": "our DFT code", "energy_above_hull_meV_per_atom": 56, "magnetic_order": "ferromagnetic"}, "notes_on_the_results": {"notes": ["A run for this analysis departs from the ground state's: a moment differs by 0.35 μB. So one of the two isn't converged, or they are in different states. For that reason its figures, which follow, don't count as the crystal's values. Filled states per atom, of the shells that this analysis covers, with their centre, and in brackets their mean energies around the 10% and the 90% mark: La 5d, 2.4 electrons at −1.25 eV (−3.26 to −0.21); La 4f, 0.1 electrons at −1.08 eV (−2.62 to −0.12); Ni 3d, 8.8 electrons at −2.15 eV (−2.39 to −1.68); Zn 3d, 9.9 electrons at −7.26 eV (−7.33 to −7.19). Energies are from the Fermi level, and states are counted down to −12 eV, or −17 for La 5d and Zn 3d. A shell may have gaps between its marks, and a little weight in a distant band can pull either one far out. The d shell of La is wide enough to take in part of its neighbours' states, so its count can be too high. The f shell of La is empty in the free atom, so what is counted in it is mixed in from other states, and depends much on the projection.", "A run for this analysis departs from the ground state's: a moment differs by 0.35 μB. So one of the two isn't converged, or they are in different states. For that reason its figures, which follow, don't count as the crystal's values. States at the Fermi level, per eV and per atom of each element: La 5d 1.059, La 4f 0.111, Ni 3d 0.284 and Zn 3d 0.010. So the states there are 71% La 5d, 7% La 4f, 5% Ni 3d and 17% in other orbitals. The d shell of La is wide enough to take in part of its neighbours' states, so its share can be too high. The f shell of La is empty in the free atom, so its share depends much on the projection. All the states, of both spins, per eV and atom: 1.000 at the Fermi level. Below it they average 1.046 over 0.3 eV and 1.005 over 1.5 eV, and above it 1.200 and 1.398. Within 1.5 eV of the Fermi level, and averaged over about 0.1 eV, that density is highest (1.74) at +1.05 eV. It is lowest (0.71) at the lower end of that range.", "The remaining notes are on the crystal's structure and ground state.", "DFT often gives a metal weak moments that the real one lacks, so this one's may not be real."]}, "run_times": {"this_property": ["Our DFT code, r²SCAN single point with density of states, 3 runs (12 atoms, 891-point k-mesh for the density of states, spin-polarised): from 5.8 min (150 k-points) to 24 min (504 k-points) on 16 vCPUs (Intel Xeon), summing to 36 min.", "Our DFT code, r²SCAN single point with density of states (12 atoms, 504 k-points, 891-point k-mesh for the density of states, spin-polarised): 23 min on 32 vCPUs (Intel Xeon).", "Together these used 22 vCPU-hours."]}}